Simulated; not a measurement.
{"fragment": "WO2Br2", "formula": "WO2Br2", "face": "W(110)", "about": "Part of a network of reactions for the thermal atomic layer deposition of W on itself. The slab was cut from the crystal at rev-vdW-DF2's lattice (a = 3.172 Å), and is 6.7 Å thick, with its lowest 50% of atoms held. In rev-vdW-DF2's tests of this slab with Cl, CO and an adatom, a finer k-mesh than the energies' moved an energy of adsorption by up to 0.04 eV (2.1%), a wider cell (where the site was the same) by 0.010 eV (0.5%), and more held layers by 0.02 eV (0.8%), where the percentages are of those energies' mean size.", "method": "Plane-wave PAW DFT. rev-vdW-DF2 made the structures and vibrations, from starts that learned potentials proposed, and r²SCAN+rVV10, optB88-vdW and RPBE are single points on those structures. optB88-vdW is close kin to rev-vdW-DF2, so their agreement shows little, and RPBE has no dispersion, so it binds large fragments too weakly. A star marks what is adsorbed. Each fragment is alone in its cell on a clean face, where a film that grows is crowded and rough. Energies are electronic, with no zero-point energy unless they say so. The slab is W64, with its lowest 32 atoms held, in a cell of 1.14 nm² by 22.5 Å, with a dipole correction. Its k-mesh is 3×3 for structures and 3×3 for energies, which are extrapolated from a Gaussian smearing of 0.2 eV. Each energy had a search for lower electronic states. rev-vdW-DF2's also tested for a magnet, and the other methods have spin only where it found one. Free molecules and solids were relaxed in rev-vdW-DF2 too, in cells and meshes of their own, and each method has one cutoff for them and the slab. Atoms count as bonded within 1.22 times the sum of their covalent radii plus 0.1 Å, and hollows of different stacking aren't told apart. Wavenumbers are with the slab held still, so by the reduced mass the stretch of a bond to one of its atoms is too low, by up to about half where that atom is much the lighter.", "search": "The learned potential PET-MAD relaxed 112 starts, which were made by docking it at random sites. It then tried 96 changes to the lowest. Another learned potential relaxed 144 more starts. DFT relaxed 6 of the proposed structures.", "known_errors": ["Against 9 binding energies of H, O and small molecules on Ru, Rh and Ir, derived from measurements, the mean absolute error was 0.33 eV (29% of the mean size) in rev-vdW-DF2, 0.49 (43%) in r²SCAN+rVV10, 0.33 (29%) in optB88-vdW and 0.29 (25%) in RPBE. In rev-vdW-DF2, all of them were too strong. RPBE's error is mostly that of NH₃ and two alkanes, which it binds too weakly or not at all. In rev-vdW-DF2, 7 differences between them of over 0.2 eV (0.61 on average) were 25% off, and 100% had the right sign. So rev-vdW-DF2 missed our pass mark (0.2 eV and 25%, with differences under 50% off and 85% right in sign). Trends between faces are barely tested. No measured case had a halogen, a precursor or a large ligand, or was on Mo or a compound.", "In all 26 whole reactions that were checked against tabulated enthalpies (of metal halides, carbonyls and RuO₄), all four methods put the way from the gaseous precursor to the film too far uphill, by a mean 1.6 to 1.9 eV a molecule (47% to 57% of the mean size). Their spread doesn't show this error, and how it's shared among the steps is unknown.", "A random 75 early fragments were searched again, about three times as hard and from another seed. In rev-vdW-DF2 that found a state over 0.1 eV lower (3% of a mean formation energy) in 6 of them, by at most 0.8 eV. The larger ones among them had had about 50 to 65 starts on PET-MAD, where later ones have 112."], "first_starts_that_became_something_else_on_PET-MAD": {"WO2Br* + Br*": 39, "WOBr* + Br* + O*": 3, "WO2* + 2 Br*": 3, "WOBr2* + O*": 1}, "adsorption_energy_eV": {"reaction": "WO2Br2(g) → WO2Br2*", "rev-vdW-DF2": -4.77, "r²SCAN+rVV10": -5.34, "optB88-vdW": -4.68, "RPBE": -2.95, "range": "2.39 eV, 54% of their mean size (0.66 eV without RPBE)", "signs": "agree"}, "formation_energy_eV": {"reaction": "W(solid) + 2 HBr(g) + 2 H2O(g) → WO2Br2* + 3 H2(g)", "rev-vdW-DF2": -5.63, "r²SCAN+rVV10": -5.98, "optB88-vdW": -5.91, "RPBE": -4.02, "range": "1.96 eV, 36% of their mean size (0.35 eV without RPBE)", "signs": "agree"}, "desorption": {"about": "Whole, by detailed balance with an ideal gas, assuming that every collision sticks with no barrier, on 15 sites a nm². It may react sooner. The adsorbate's atoms vibrate harmonically on a rigid slab, with imaginary modes and those under 50 cm⁻¹ raised to that, which understates the entropy of what is loosely bound.", "°C": [200, 300, 400], "rev-vdW-DF2_zero_point_change_on_adsorbing_eV": 0.01, "free_energy_of_adsorption_at_10_Pa_eV": {"rev-vdW-DF2": [-3.33, -3.04, -2.75], "r²SCAN+rVV10": [-3.9, -3.61, -3.32], "optB88-vdW": [-3.23, -2.94, -2.66], "RPBE": [-1.51, -1.22, -0.93]}, "log10_rate_constant_per_s": {"rev-vdW-DF2": [-31.8, -23.1, -17.1], "r²SCAN+rVV10": [-37.9, -28.1, -21.3], "optB88-vdW": [-30.8, -22.3, -16.4], "RPBE": [-12.4, -7.1, -3.4], "range": [25.5, 21.0, 17.9], "range_without_RPBE": [7.1, 5.8, 4.9]}}, "in_rev-vdW-DF2": {"bonded": "W to 4 W; Br to 1 W; Br to 3 W; O to 1 W (×2)", "bonds_to_the_slab_Å": {"W1–W(s)": [2.64, 2.68, 2.86, 3.1], "Br2–W(s)": [2.76], "Br3–W(s)": [2.67, 2.78, 2.83], "O4–W(s)": [1.99], "O5–W(s)": [2.02]}, "own_bonds_Å": {"W1–Br2": 2.57, "W1–O4": 1.86, "W1–O5": 1.86}, "bader_charge_e": -1.66, "bader_charges_e": {"W1": 1.32, "Br2": -0.51, "Br3": -0.48, "O4": -0.97, "O5": -1.02}, "work_function_eV": {"clean": 5.02, "with_it": 4.8}, "d_band_centre_of_the_bonded_atoms_when_clean_eV": 0.0, "largest_move_of_a_slab_atom_Å": 0.18, "wavenumbers_cm-1": "52 72 77 80 93 98 141 161 193 208 269 393 460 669 689", "poses_and_their_eV_above_it_on_the_structures_mesh": [["W to 4 W; Br to 1 W; Br to 3 W; O to 1 W (×2)", 0.0], ["W to 3 W; Br to 2 W (×2); O to 1 W (×2)", 0.23], ["W to 3 W; Br to 2 W; Br to 1 W; O to 1 W; O to 2 W", 0.5], ["W to 4 W; Br to 2 W; Br to 1 W; O to 3 W; O to 2 W", 0.54]], "structure_Å": "W1 0.00 0.00 2.10; Br2 2.19 -1.11 2.84; Br3 1.33 2.92 2.18; O4 -0.95 -1.60 2.12; O5 -1.44 1.17 2.18; W(s) -0.87 -1.52 0.13; W(s) -1.74 1.20 0.18; W(s) 1.94 -1.37 0.11; W(s) 1.06 1.19 -0.05; W(s) 0.05 3.81 0.01; W(s) 2.87 3.74 0.01"}, "notes_on_the_results": {"doubts": ["It is 0.23 eV higher in rev-vdW-DF2 in the lowest pose found with no bond past the usual limit."]}, "run_times": ["a search for a fragment's poses with the learned potential PET-MAD (69 atoms): 439 s on 16 vCPUs (Intel Xeon).", "relaxations with a learned potential, and not DFT (69 atoms): 19 s on one shared H100.", "rev-vdW-DF2 relaxation of a slab, 7 runs (64 to 69 atoms): 78 to 1,089 s each on 16 vCPUs (AMD EPYC, Intel Xeon).", "rev-vdW-DF2 single point on a slab, with a search for lower electronic states, 3 runs (64 to 69 atoms): 35 to 817 s each on 16 vCPUs (AMD EPYC, Intel Xeon).", "r²SCAN+rVV10 single point on a slab, with a search for lower electronic states, 2 runs (64 to 69 atoms): 196 to 273 s each on 16 vCPUs (Intel Xeon).", "optB88-vdW single point on a slab, with a search for lower electronic states, 2 runs (64 to 69 atoms): 75 to 115 s each on 16 vCPUs (AMD EPYC, Intel Xeon).", "RPBE single point on a slab, with a search for lower electronic states, 2 runs (64 to 69 atoms): 36 to 57 s each on 16 vCPUs (AMD EPYC).", "rev-vdW-DF2 force constants of an adsorbate by finite differences in the DFT code (69 atoms): 1,808 s on 16 vCPUs (AMD EPYC)."]}